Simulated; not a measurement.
{"formula": "NaTl3Th2Se6", "space_group": "C2/m", "property": "Bader charges", "method": {"name": "r²SCAN+rVV10, with Bader's analysis of the density", "program": "our DFT code", "known_error": "In our tests on over 100 crystals, our DFT code's and VASP's mean charges of an element differed by 0.01 e in the median, and by about 0.3 e at most, in perchlorates, where our DFT code's match a calculation with all the electrons."}, "notes": ["A Bader charge is not an oxidation state: in a salt it's usually smaller, and in an alloy it also counts how the atoms share the space.", "Our own script averages the atoms' charges, and gives any maximum of the density on a bond between two like atoms of a non-metal or metalloid to those atoms.", "The values leave out spin–orbit coupling.", "The remaining notes are on the crystal's structure and ground state.", "The gap in r²SCAN+rVV10 is typically 20 to 30% too narrow, by our tests."], "values": {"mean_charges_e": {"Na": 0.85, "Tl": 0.56, "Th": 2.21, "Se": -1.16}, "mean_basin_volumes_Å3": {"Na": 9.8, "Tl": 31.5, "Th": 22.4, "Se": 36.0}}, "structure": {"cell": {"a": 19.772, "b": 4.305, "c": 9.069, "beta": 108.91}, "sites": [["Na", "2a", 0, 0, 0], ["Tl", "2c", 0, 0, 0.5], ["Tl", "4i", 0.3461, 0, 0.1758], ["Th", "4i", 0.3386, 0, 0.6837], ["Se", "4i", 0.1683, 0, 0.1059], ["Se", "4i", 0.177, 0, 0.5512], ["Se", "4i", 0.485, 0, 0.7592]], "relaxed_in": "r²SCAN+rVV10", "starting_structure": "a calculated one from the Alexandria database"}, "ground_state": {"method": "r²SCAN+rVV10", "program": "our DFT code", "energy_above_hull_meV_per_atom": 42, "magnetic_order": "none"}, "run_times": {"this_property": ["Our DFT code, r²SCAN+rVV10 single point with Bader charges (12 atoms, 108 k-points): 27 s on 16 vCPUs (Intel Xeon)."]}}